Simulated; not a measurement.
{"formula": "La3AlGe2", "space_group": "Pnma", "property": "orbital make-up of the electronic states", "method": {"name": "r²SCAN, with Löwdin's projections of the states", "program": "our DFT code", "known_error": "In our tests on 61 crystals, our DFT code and VASP agreed within 0.05 eV on a centre and 1 point on a share nine times in ten, but another choice of orbitals often changes a share by 10 to 60% of itself, and typically moves a centre by 0.1 eV, or by 0.3 for an early metal's d and 0.7 for a metal's p."}, "notes": ["Our DFT code projects the states on free atoms' orbitals, made orthogonal by Löwdin's method, and our own script averages over energy, so counts and shares are approximate.", "A shell's centre is the mean energy of the middle 80% of its filled states, over all its element's atoms, and its marks are the means around their 10% and 90% points. Its count includes its share of the bonds, so a formally empty shell has one too.", "Energies are from the Fermi level, and states are counted down to −12 eV, or −17 for La 5d, Al 3p, Ge 4s and Ge 4p. A shell may have gaps between its marks, so its centre is a mean and needn't be a level. Weight in a distant band can pull a mark far out, and the centre too.", "Densities of states are of both spins, and are converged to about 5%, except beside narrow peaks and in dips. Those at the Fermi level are averaged over about 0.1 eV, so beside a steep edge they take in its tail.", "The rest of the states lies in shells that aren't named, such as most elements' outer s, or in no orbital, as between the atoms. Most metals' empty p shells aren't projected on, so their neighbours' counts and shares take in part of that weight.", "The d shell of La is wide enough to take in part of the neighbours' states, so its weight in the filled states and at the Fermi level can be too high.", "The f shell of La is empty in the free atom, so its count is mixed in from other states, and its weight in the filled states and at the Fermi level depends much on the projection.", "The remaining notes are on the crystal's structure and ground state.", "r²SCAN can give a metal moments that are too large, or that the real one lacks, and can choose the wrong order."], "caution": "The crystal's structure or ground state is in some doubt; see the notes after the results.", "values": {"filled_shells": {"La 5d": {"electrons_per_atom": 2.1, "centre_eV": -1.59, "lower_mark_eV": -5.8, "upper_mark_eV": -0.2}, "La 4f": {"electrons_per_atom": 0.1, "centre_eV": -1.33, "lower_mark_eV": -4.2, "upper_mark_eV": -0.2}, "Al 3p": {"electrons_per_atom": 2.0, "centre_eV": -2.9, "lower_mark_eV": -8.4, "upper_mark_eV": -0.6}, "Ge 4s": {"electrons_per_atom": 1.3, "centre_eV": -8.31, "lower_mark_eV": -9.1, "upper_mark_eV": -5.4}, "Ge 4p": {"electrons_per_atom": 3.0, "centre_eV": -2.05, "lower_mark_eV": -4.1, "upper_mark_eV": -0.9}}, "states_at_the_fermi_level_per_eV_per_atom": 0.57, "mean_states_per_eV_per_atom_in_ranges_from_the_fermi_level": {"−1.5 to 0 eV": 0.7, "−0.3 to 0 eV": 0.63, "0 to 0.3 eV": 0.41, "0 to 1.5 eV": 0.76}, "shares_at_the_fermi_level_percent": {"La 5d": 70, "Ge 4p": 10, "La 4f": 5, "Al 3p": 5, "Ge 4s": 1, "the rest": 9}, "states_at_the_fermi_level_per_eV_per_atom_of_its_element": {"La 5d": 0.8, "La 4f": 0.062, "Al 3p": 0.17, "Ge 4s": 0.014, "Ge 4p": 0.18}}, "structure": {"cell": {"a": 12.362, "b": 4.33, "c": 12.416}, "sites": [["La", "4c", 0.0629, 0.25, 0.1149], ["La", "4c", 0.191, 0.25, 0.7966], ["La", "4c", 0.3809, 0.25, 0.0616], ["Al", "4c", 0.1379, 0.25, 0.3648], ["Ge", "4c", 0.304, 0.25, 0.4878], ["Ge", "4c", 0.4641, 0.25, 0.8165]], "relaxed_in": "r²SCAN", "starting_structure": "a calculated one from the Alexandria database"}, "ground_state": {"method": "r²SCAN", "program": "our DFT code", "energy_above_hull_meV_per_atom": 67, "magnetic_order": "antiferromagnetic", "kind_of_order_is_decided_in_this_method": false}, "notes_on_the_results": {"notes": ["Within 1.5 eV of the Fermi level the density of states, per eV and atom and averaged over about 0.1 eV, is highest (1.28) at the upper end of that range. Within 1.5 eV of the Fermi level it is lowest (0.36) at +0.20 eV.", "The remaining notes are on the crystal's structure and ground state.", "The magnetic order is undecided, since the lowest states are too close to rank with confidence."]}, "run_times": {"this_property": ["Our DFT code, r²SCAN single point with density of states (24 atoms, 72 k-points, 540-point k-mesh for the density of states, spin-polarised): 11 min on 16 vCPUs (Intel Xeon)."]}}